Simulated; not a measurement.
{"formula": "BaZrO3", "space_group": "Pm-3m", "property": "a calculation that gave no result", "of": {"calculation": "band gap's change with temperature"}, "method": {"name": "the non-adiabatic theory of Allen, Heine and Cardona, with r²SCAN's electrons and harmonic phonons from displaced atoms in a supercell", "program": "VASP 6.6.1, and our DFT code for the ground state and the response to a field"}, "notes": ["The remaining notes are on the crystal's structure and ground state.", "The gap in r²SCAN is typically 20 to 30% too narrow, by our tests."], "structure": {"cell": {"a": 4.205}, "sites": [["Ba", "1a", 0, 0, 0], ["Zr", "1b", 0.5, 0.5, 0.5], ["O", "3c", 0, 0.5, 0.5]], "relaxed_in": "r²SCAN", "starting_structure": "a measured one from the Crystallography Open Database"}, "ground_state": {"method": "r²SCAN", "program": "our DFT code", "energy_above_hull_meV_per_atom": 0, "magnetic_order": "none"}, "notes_on_the_results": {"notes": ["In r²SCAN it has an imaginary phonon, of 4i meV, away from Γ, so there are no harmonic vibrations to average over. So soft a mode depends on the functional and the meshes, and needn't mean that the crystal distorts."]}, "run_times": {"this_calculation": ["Our DFT code, r²SCAN single point (5 atoms, 128 k-points): 1 s on 4 vCPUs (Intel Xeon).", "Our DFT code, r²SCAN DFPT permittivity and Born charges with their ground state (5 atoms, 128 k-points, 128-point k-mesh for the field's response in a reduced basis): 31 s on 4 vCPUs (Intel Xeon).", "The learned potential PET-OMAD, relaxation, and quasi-harmonic phonons in supercells (5-atom unit cell): 36 s on 4 vCPUs (AMD EPYC).", "The learned potential PET-MAD, relaxation, and quasi-harmonic phonons in supercells (5-atom unit cell): 65 s on 4 vCPUs (AMD EPYC)."]}}